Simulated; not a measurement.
{"formula": "Er2Te5O13", "space_group": "P-1", "property": "relaxed structure and formation energy", "method": {"name": "r²SCAN+rVV10", "program": "our DFT code", "known_error": "On layered crystals in our tests, it missed measured formation enthalpies by 0.08 eV per atom and volumes by 1.9% on average. Its competing phases and elements may have used any of our builds. Put on one zero, their energies agreed within 0.13 meV per atom in nine of ten, but about one magnetic run in fifty ended in another state."}, "notes": ["A learned potential took the relaxation's first steps, and DFT finished it. No distortion of lower symmetry was looked for, except any that an order of spins or orbitals brings, so the crystal may be unstable against one.", "The values with spin–orbit coupling rest on a further run, with no atom moved. All the others leave it out. In our tests on six compounds, our DFT code and VASP differed by 0.01 eV per atom on average in the coupling's effect on the formation energy.", "The hull is built from a list of measured and predicted phases of these elements, in the same method. Most of those were relaxed by a learned potential and then loosely by DFT, which in a few left the potential's cell as it was.", "A label such as Er1 counts that element's sites, in the structure's order.", "Our list of phases has no other structure of this formula, so none was compared.", "Er is calculated as trivalent, with its 4f electrons held in the core, so their moment and levels are left out. Its PAW file is pslibrary's, regenerated with an added f projector that was set by agreement with VASP.", "Holding 4f in the core leaves false steps in formation energy from one lanthanide to the next. In our tests against measurement, and relative to La₂O₃, the sesquioxides in plain r²SCAN are bound too weakly by 0.4 eV for each Pr, 0.25 for Nd and 0.1 for Sm, and too strongly by up to 0.1 for Tb to Er and 0.2 for Tm. Gd's and Lu's, with 4f in the valence, are 0.15 and 0.2 too weak on that scale. The steps are smaller in alloys. The energy above the hull mostly cancels these steps. A frozen 4f shell overstates the lanthanides' contraction. In our r²SCAN tests against measured cells, insulators' volumes were typically 2% too large with Pr or Nd and 1 to 2% too small with Dy to Tm, against 0.5% too large with Y, La or Lu.", "The gap in r²SCAN+rVV10 is usually too narrow, but the 4f levels that are left out, above all Pr's and Tb's, can really lie inside a wide gap, and make the real one narrower still.", "Its values with spin–orbit coupling are our DFT code's without it, plus the changes that VASP finds in r²SCAN, since our DFT code can't add it with our PAW files that hold 4f electrons in the core."], "structure": {"cell": {"a": 6.874, "b": 8.55, "c": 10.442, "alpha": 88.67, "beta": 86.64, "gamma": 74.93}, "sites": [["Er", "2i", 0.0021, 0.2643, 0.2631], ["Er", "2i", 0.448, 0.4707, 0.32], ["Te", "2i", 0.1259, 0.3473, 0.6058], ["Te", "2i", 0.1571, 0.8056, 0.1357], ["Te", "2i", 0.2731, 0.3956, 0.9812], ["Te", "2i", 0.2916, 0.8805, 0.4705], ["Te", "2i", 0.4343, 0.9046, 0.8033], ["O", "2i", 0.0437, 0.3506, 0.0644], ["O", "2i", 0.059, 0.8197, 0.534], ["O", "2i", 0.0632, 0.0179, 0.1931], ["O", "2i", 0.0634, 0.268, 0.7804], ["O", "2i", 0.1242, 0.4907, 0.3948], ["O", "2i", 0.2355, 0.4973, 0.6843], ["O", "2i", 0.3115, 0.7345, 0.7904], ["O", "2i", 0.3335, 0.7397, 0.2692], ["O", "2i", 0.3309, 0.225, 0.2781], ["O", "2i", 0.3365, 0.5137, 0.1153], ["O", "2i", 0.3431, 0.9846, 0.624], ["O", "2i", 0.4664, 0.672, 0.4975], ["O", "2i", 0.4597, 0.1923, 0.0172]], "relaxed_in": "r²SCAN+rVV10", "before_relaxation": {"source": "a measured one from the Crystallography Open Database", "space_group": "P-1", "cell": {"a": 6.928, "b": 8.617, "c": 10.551, "alpha": 88.91, "beta": 86.78, "gamma": 74.99}, "sites": [["Er", "2i", 0.0026, 0.2622, 0.2606], ["Er", "2i", 0.4471, 0.4733, 0.3208], ["Te", "2i", 0.1211, 0.3478, 0.611], ["Te", "2i", 0.1573, 0.8055, 0.1369], ["Te", "2i", 0.2767, 0.392, 0.9848], ["Te", "2i", 0.2903, 0.88, 0.4756], ["Te", "2i", 0.4354, 0.9042, 0.8023], ["O", "2i", 0.0471, 0.3479, 0.0628], ["O", "2i", 0.059, 0.8222, 0.5378], ["O", "2i", 0.064, 0.0187, 0.1876], ["O", "2i", 0.0643, 0.2652, 0.7795], ["O", "2i", 0.1231, 0.4932, 0.3922], ["O", "2i", 0.2379, 0.4941, 0.688], ["O", "2i", 0.311, 0.7357, 0.7886], ["O", "2i", 0.3308, 0.7431, 0.2686], ["O", "2i", 0.3315, 0.2229, 0.2788], ["O", "2i", 0.3365, 0.512, 0.1174], ["O", "2i", 0.3438, 0.9848, 0.6252], ["O", "2i", 0.4631, 0.6727, 0.4977], ["O", "2i", 0.4642, 0.1919, 0.0168]]}}, "values": {"formation_energy_eV_per_atom": -1.935, "energy_above_hull_meV_per_atom": 5, "band_gap_eV": 3.35, "gap_is_direct": false, "least_direct_gap_eV": 3.5, "density_g_per_cm3": 6.63, "volume_Å3_per_atom": 14.79, "magnetic_order_without_4f_moments": "none", "formation_energy_with_spin_orbit_eV_per_atom": -1.921, "band_gap_with_spin_orbit_eV": 3.32, "least_direct_gap_with_spin_orbit_eV": 3.45, "dimensions_of_bonding": 2, "is_polar": false, "nearest_neighbours_Å": {"Te–O": 1.86, "Er–O": 2.17}, "neighbours": {"Er1": "7 O (6 at 2.17 to 2.31 and 1 at 2.73 Å) [distorted ErO₇ pentagonal bipyramid]", "Er2": "8 O at 2.26 to 2.59 Å", "Te1": "3 O (1 at 1.87, 1 at 1.91 and 1 at 1.99 Å) [TeO₃ trigonal pyramid]", "Te2 and Te4": "4 O (3 at 1.86 to 1.94 and 1 at 2.41 to 2.49 Å) [TeO₃ trigonal pyramid]", "Te3": "3 O (2 at 1.88 and 1 at 1.92 Å) [TeO₃ trigonal pyramid]", "Te5": "4 O (2 at 1.87, 1 at 2.05 and 1 at 2.12 Å)", "O1, O2 and O3": "1 Te at 1.86 to 1.89 Å and 1 Er at 2.17 to 2.27 Å", "O4, O11 and O13": "2 Te at 1.92 to 2.12 Å (129 to 136° apart)", "O5, O9 and O12": "1 Te at 1.87 to 1.91 Å and 2 Er (1 at 2.21 to 2.28 and 1 at 2.49 to 2.73 Å)", "O6 and O7": "1 Te at 1.87 Å and 2 Er at 2.26 to 2.35 Å", "O8 and O10": "2 Te (1 at 1.88 and 1 at 2.41 to 2.49 Å) and 1 Er at 2.29 to 2.30 Å"}, "shortest_distances_of_other_pairs_Å": {"Er–Er": 3.78}, "lowest_mixture_of_other_formulas": [{"formula": "Er2Te4O11", "space_group": "C2/c", "share_of_atoms": 0.85, "formation_energy_eV_per_atom": -2.085, "structure_is_from": "the Materials Project"}, {"formula": "TeO2", "space_group": "P4_32_12", "share_of_atoms": 0.15, "formation_energy_eV_per_atom": -1.121, "structure_is_from": "the Materials Project"}], "energy_above_that_mixture_meV_per_atom": 5}, "measured": ["Measured at an unlisted temperature: a = 6.928 Å, b = 8.617 Å, c = 10.551 Å, α = 88.91°, β = 86.78° and γ = 74.99° (Zeitschrift für Naturforschung B 60, 720, 2005; COD 7222556). The relaxed volume is 2.6% smaller. In the measured cell, the relaxed fractional coordinates put every atom within 0.07 Å of its measured place.", "Measured: volume 15.19 Å³/atom (diffraction)."], "notes_on_the_results": {"notes": ["Through its 7 O, Er1 shares edges with 2 Er and 1 Te, and corners with 5 Te. Through its 8 O, Er2 shares edges with 3 Er and 3 Te, and corners with 4 Te. Through its 3 to 4 O, each Te shares an edge with 0 to 1 Er, and corners with 1 to 2 Er and 1 to 3 Te (Te–O–Te 118 to 136°).", "The strongest bonds, judged by their lengths, form layers, and the shortest contact between those is Te–O at 2.70 Å.", "The formation energy is relative to hcp Er (taken without spin, though weak 5d moments would lower that metal by about 20 meV per atom in r²SCAN with 4f frozen), trigonal Te and O₂ molecules.", "The relaxed crystal is itself among the listed phases, one from the Materials Project, and the Materials Project or the COD lists a sample in its space group.", "No moments survive from a start with parallel spins.", "The band gap is indirect, from the zone-boundary point k = (0.5, 0, 0) to the zone-boundary point k = (0, 0.5, 0.5). The least direct gap lies at a point near k = (0.48, 0.08, −0.06). Here k is in the reciprocal axes of the conventional cell.", "In VASP's r²SCAN, the gap with spin–orbit coupling is 3.34 eV, against 3.37 eV without it."]}, "run_times": {"relaxation_and_ground_state": ["The learned potential PET-OMat, first guess at the structure, which DFT may not use (40 atoms): 14 s on 4 vCPUs (AMD EPYC).", "Our DFT code, r²SCAN+rVV10 single point (40 atoms, 18 k-points, spin-polarised): 19 s on 16 vCPUs (AMD EPYC).", "Our DFT code, r²SCAN+rVV10 relaxation, 2 runs (40 atoms): 34 s (72 k-points, 2 steps) and 40 s (18 k-points, 11 steps) on 16 vCPUs (AMD EPYC).", "Our DFT code, r²SCAN+rVV10 single point with band energies, 3 runs (40 atoms, 18 k-points): from 21 s (bands at 44 k-points) to 33 s (bands at 74 k-points) on 16 vCPUs (AMD EPYC), summing to 77 s."]}}